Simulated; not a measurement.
{"step": "CHCHCHC* → CCHCHC* + H*", "face": "Mo(110)", "about": "Part of a network of reactions for the thermal atomic layer deposition of Mo on itself. The slab was cut from the crystal at rev-vdW-DF2's lattice (a = 3.149 Å), and is 6.7 Å thick, with its lowest 50% of atoms held. In rev-vdW-DF2's tests of this slab with Cl, CO and an adatom, a finer k-mesh than the energies' moved an energy of adsorption by up to 0.03 eV (1.5%), a wider cell (where the site was the same) by 0.02 eV (0.8%), and more held layers by 0.02 eV (0.9%), where the percentages are of those energies' mean size. ", "method": "Plane-wave PAW DFT in our DFT code. rev-vdW-DF2 made the structures and vibrations, from starts that learned potentials proposed, and r²SCAN+rVV10, optB88-vdW and RPBE are single points on those structures. optB88-vdW is close kin to rev-vdW-DF2, so their agreement shows little, and RPBE has no dispersion, so it binds large fragments too weakly. A star marks what is adsorbed. Each fragment is alone in its cell on a clean face, where a film that grows is crowded and rough. Energies are electronic, with no zero-point energy unless they say so. The slab is Mo64, with its lowest 32 atoms held, in a cell of 1.12 nm² by 22.5 Å, with a dipole correction. Its k-mesh is 2×2 shifted for structures and 3×3 for energies, which are extrapolated from a Gaussian smearing of 0.2 eV. Each energy had a search for lower electronic states. rev-vdW-DF2's also tested for a magnet, and the other methods have spin only where it found one. Wavenumbers are with the slab held still, so by the reduced mass the stretch of a bond to one of its atoms is too low, by up to about half where that atom is much the lighter. Reactants and products are each at their lowest found, and apart, from runs that aren't among those timed here. Atoms count as bonded within 1.22 times the sum of their covalent radii plus 0.1 Å, and hollows of different stacking aren't told apart.", "search": "The learned potential PET-MAD began 18 scans and 40 guesses with the bonds half made, and refined the lowest, which it also tried at 24 other places. Another learned potential climbed from 32 copies of the lowest tops. DFT tried 1 of the lowest paths, and a lower one may exist. Moves between sites and conformers are taken to be faster than the step. One calculator jumped between all these structures, which is the likely cause of any warning on its trajectory's energy.", "known_errors": ["Against 15 barriers of small molecules on Ru, Rh, Ir and NiAl, derived from measurements (three are those of functionals that match molecular beams, one of them RPBE), the mean absolute error was 0.41 eV (46% of the mean size) in rev-vdW-DF2, 0.50 (55%) in r²SCAN+rVV10, 0.35 (39%) in optB88-vdW and 0.16 (18%) in RPBE. On average rev-vdW-DF2 put the 7 from the gas 0.56 eV (77%) too low, the 5 splittings on the surface 0.29 eV (31%) too low and the 3 recombinations 0.28 eV (22%) too high. In rev-vdW-DF2, 29 differences between them of over 0.2 eV (0.87 on average) were 58% off, and 86% had the right sign. So rev-vdW-DF2 missed our pass mark (0.2 eV and 25%, with differences under 50% off and 85% right in sign). RPBE met it. Trends between faces are barely tested. No measured case had a halogen, a precursor or a large ligand, or was on Mo or a silicide.", "A random 162 steps were searched again on PET-MAD alone, about three times as hard and from another seed. In rev-vdW-DF2 its top was over 0.1 eV lower (about 14% of a typical barrier) in 24, and that much higher in 11. Only 10 of the lower ones were converged saddles that lead to the products, and those were at most 0.5 eV lower.", "As a test of the program alone, VASP made r²SCAN+rVV10 single points on the same structures for 1099 steps of smaller fragments without spin. Its barriers differed from our DFT code's by a mean 0.004 eV (0.6% of their mean size), and by at most 0.03."], "outcome": "The top is a saddle that was converged on DFT's forces, with a negative curvature along its mode. DFT relaxations from its two sides gave the structures before and after it. Those could stop at 0.05 eV/Å, so either may be a shelf and no true minimum.", "top_above_the_reactants_eV": {"rev-vdW-DF2": 0.65, "r²SCAN+rVV10": 0.66, "optB88-vdW": 0.7, "RPBE": 0.66, "range": "0.05 eV, 7% of their mean size (0.05 eV without RPBE)"}, "reaction_energy_eV": {"rev-vdW-DF2": -0.3, "r²SCAN+rVV10": -0.38, "optB88-vdW": -0.29, "RPBE": -0.31, "range": "0.09 eV, 28% of their mean size (0.09 eV without RPBE)", "signs": "agree"}, "rates": {"about": "By transition-state theory, at kT/h over the highest in free energy of the top and the two sides, with no tunnelling, diffusion or count of equivalent paths. Where two fragments meet, a constant is per site, and is to be multiplied by both coverages. The adsorbate's atoms vibrate harmonically on a rigid slab, with imaginary modes and those under 50 cm⁻¹ raised to that, which understates the entropy of what is loosely bound.", "°C": [200, 300, 400], "forward": {"rev-vdW-DF2_zero_point_change_to_the_top_eV": -0.13, "rev-vdW-DF2_prefactor_over_the_top_at_300_°C_per_s": "1.1e+13", "log10_rate_constant_per_s": {"rev-vdW-DF2": [7.4, 8.5, 9.2], "r²SCAN+rVV10": [7.4, 8.4, 9.2], "optB88-vdW": [7.0, 8.1, 8.9], "RPBE": [7.4, 8.4, 9.2], "range": [0.4, 0.4, 0.3], "range_without_RPBE": [0.4, 0.4, 0.3]}}, "backward": {"rev-vdW-DF2_zero_point_change_to_the_top_eV": -0.03, "rev-vdW-DF2_prefactor_over_the_top_at_300_°C_per_s": "9.9e+12", "log10_rate_constant_per_s": {"rev-vdW-DF2": [3.1, 4.9, 6.1], "r²SCAN+rVV10": [2.2, 4.2, 5.5], "optB88-vdW": [2.7, 4.6, 5.9], "RPBE": [3.0, 4.8, 6.0], "range": [0.9, 0.7, 0.6], "range_without_RPBE": [0.9, 0.7, 0.6]}}}, "in_rev-vdW-DF2": {"apart": {"CHCHCHC*": "C to 3 Mo (×2); C to 1 Mo (×2); H to 1 Mo", "CCHCHC*": "C to 3 Mo (×2); C to 2 Mo; C to 1 Mo", "H*": "H to 3 Mo"}, "along_the_path": {"before": {"eV_against_the_top_on_the_structures_mesh": -0.62, "parting_C6–H7_Å": 1.13, "bonded": "C to 3 Mo (×2); C to 1 Mo; C to 2 Mo"}, "top": {"eV_against_the_top_on_the_structures_mesh": 0.0, "parting_C6–H7_Å": 1.52, "bonded": "C to 3 Mo (×2); C to 1 Mo (×2); H to 2 Mo"}, "after": {"eV_against_the_top_on_the_structures_mesh": -0.98, "parting_C6–H7_Å": 2.95, "bonded": "C to 3 Mo (×2); C to 1 Mo; C to 2 Mo; H to 3 Mo"}}, "at_the_top": {"bonds_to_the_slab_Å": {"C1–Mo(s)": [2.02, 2.2, 2.27], "C2–Mo(s)": [2.33], "C4–Mo(s)": [2.58], "C6–Mo(s)": [2.14, 2.15, 2.22], "H7–Mo(s)": [1.92, 2.06]}, "own_bonds_Å": {"C1–C2": 1.42, "C2–H3": 1.1, "C2–C4": 1.44, "C4–H5": 1.1, "C4–C6": 1.43}, "bader_charge_e": -1.88, "bader_charges_e": {"C1": -0.84, "C2": -0.12, "H3": 0.05, "C4": -0.11, "H5": 0.05, "C6": -0.74, "H7": -0.16}, "work_function_eV": {"clean": 4.84, "with_it": 4.62}, "d_band_centre_of_the_bonded_atoms_when_clean_eV": -0.21, "largest_move_of_a_slab_atom_Å": 0.15, "wavenumbers_cm-1": "1037i 169 222 267 336 386 430 455 492 720 756 818 831 1008 1130 1180 1291 1337 1344 3000 3030", "structure_Å": "C1 0.00 0.00 1.40; C2 0.60 0.94 2.29; H3 1.32 0.66 3.06; C4 0.15 2.31 2.22; H5 0.58 3.03 2.93; C6 -0.98 2.63 1.39; H7 -1.00 4.15 1.36; Mo(s) -0.49 -1.49 0.11; Mo(s) -1.47 1.05 0.03; Mo(s) 1.42 1.07 0.11; Mo(s) 0.45 3.61 0.01; Mo(s) -2.37 3.65 0.11"}}, "run_times": ["a search for a fragment's poses with the learned potential PET-MAD (71 atoms): 246 s on 16 vCPUs (AMD EPYC).", "a search for a step's saddles with the learned potential PET-MAD (71 atoms): 235 s on 16 vCPUs (AMD EPYC).", "rev-vdW-DF2 search for a saddle and its ends in our DFT code, with the learned potential PET-MAD choosing the steps (71 atoms): 380 s on 16 vCPUs (AMD EPYC).", "rev-vdW-DF2 relaxation of a slab in our DFT code (64 atoms): 29 s on 16 vCPUs (AMD EPYC).", "rev-vdW-DF2 single point on a slab in our DFT code, with a search for lower electronic states, 3 runs (64 to 71 atoms): 19 to 242 s each on 16 vCPUs (AMD EPYC).", "r²SCAN+rVV10 single point on a slab in our DFT code, with a search for lower electronic states, 2 runs (64 to 71 atoms): 123 to 189 s each on 16 vCPUs (AMD EPYC).", "optB88-vdW single point on a slab in our DFT code, with a search for lower electronic states, 2 runs (64 to 71 atoms): 37 to 48 s each on 16 vCPUs (AMD EPYC).", "RPBE single point on a slab in our DFT code, with a search for lower electronic states, 2 runs (64 to 71 atoms): 31 to 32 s each on 16 vCPUs (AMD EPYC).", "searches for saddles and their ends with a learned potential, and not DFT (71 atoms): 10 s on one shared H100.", "rev-vdW-DF2 force constants of an adsorbate by finite differences in our DFT code, 2 runs (71 atoms): 273 to 293 s each on 16 vCPUs (AMD EPYC)."]}